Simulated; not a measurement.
{"formula": "Ni2AgGa2", "space_group": "P4/mbm", "property": "plasma frequency and Fermi velocity", "method": {"name": "r²SCAN", "program": "The DFT code and BoltzTraP2 26.3.1", "known_error": "In our tests on 28 metals, its plasma frequencies missed the measured ones by 13% in the median and were mostly too high, most of all in the magnets Fe and FeSn, at 1.7 and 2.6 times the measured."}, "notes": ["BoltzTraP2 interpolated the bands from 396 irreducible k-points. The sums over the Fermi surface are at 300 K, without spin–orbit coupling. The plasma frequency is Drude's, unscreened. All electrons are taken to have one mean free path λ, which isn't calculated. Correlations that make electrons heavier are left out."], "values": {"plasma_frequency_eV": 5.19, "rms_fermi_velocity_1e5_m_per_s": 5.43, "resistivity_times_mean_free_path_1e-16_ohm_m2": 11.9, "lowest_plasma_frequency_eV": 4.9, "highest_plasma_frequency_eV": 5.73, "resistivity_times_mean_free_path_along_best_axis_1e-16_ohm_m2": 7.63, "resistivity_times_mean_free_path_along_worst_axis_1e-16_ohm_m2": 16.5}, "structure": {"cell": {"a": 6.984, "c": 2.721}, "sites": [["Ni", "4g", 0.1337, 0.6337, 0], ["Ag", "2a", 0, 0, 0], ["Ga", "4h", 0.3384, 0.8384, 0.5]], "relaxed_in": "r²SCAN", "starting_structure": "a calculated one from the Alexandria database"}, "ground_state": {"method": "r²SCAN", "program": "dft", "energy_above_hull_meV_per_atom": 91, "magnetic_order": "none"}, "notes_on_the_results": {"notes": ["The plasma frequency is 4.90 eV in the ab plane and 5.73 along c, with a root mean square of 5.19. On their own k-mesh, these sums have 0.46 states per eV and atom at the Fermi level.", "The resistivity times λ is 16.5 × 10⁻¹⁶ Ω m² in the ab plane and 7.63 along c, with a harmonic mean of 11.9."]}, "run_times": {"this_property": ["r²SCAN single point with band energies (10 atoms, 350 k-points, bands at 72 k-points): 30 s on 4 vCPUs (Intel Xeon).", "r²SCAN single point with band energies, 4 runs (10 atoms, 350 k-points): from 12 s to 20 s (both of those: bands at 320 k-points) on 16 vCPUs, summing to 59 s.", "BoltzTraP2, band interpolation and Boltzmann transport, 3 runs (10 atoms, 7 bands): from 9 s (72 irreducible k-points) to 17 s (165 irreducible k-points) on 4 vCPUs (Intel Xeon), summing to 35 s.", "Together these used 20 vCPU-minutes."]}}